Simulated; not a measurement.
{"formula": "LiHgPO4", "space_group": "I-4", "property": "spin–orbit splittings at the band edges", "method": {"name": "r²SCAN with spin–orbit coupling", "program": "dft", "known_error": "In our tests on 11 semiconductors with no atom heavier than tellurium, r²SCAN's split-off energies were typically 5% under the measured ones (in Carrier and Wei, arXiv:cond-mat/0403409), while its gaps are usually too narrow, and its spin splittings have had only one test against measurement (Sakano et al., arXiv:1205.3005)."}, "notes": ["The bands, and so the gap, were made self-consistent with spin–orbit coupling, with no atom moved.", "Coordinates of k are in the reciprocal axes of the conventional cell.", "The remaining notes are on the crystal's structure and ground state.", "The gap in r²SCAN is typically 20 to 30% too narrow, by our tests."], "caution": "The crystal's structure or ground state is in some doubt; see the notes after the results.", "values": {"r²SCAN_gap_without_the_coupling_eV": 2.51, "r²SCAN_gap_with_the_coupling_eV": 2.48, "valence_top_at": "near k = (0.5, 0.5, 0.17)", "conduction_bottom_at": "Γ", "valence_spin_splitting_meV": 35, "valence_spin_splitting_coefficient_α_eV_Å": 0.13, "conduction_spin_splitting_meV": 0, "conduction_spin_splitting_coefficient_α_eV_Å": "under 0.05"}, "structure": {"cell": {"a": 5.029, "c": 7.509}, "sites": [["Li", "2a", 0, 0, 0], ["Hg", "2b", 0, 0, 0.5], ["P", "2c", 0, 0.5, 0.25], ["O", "8g", 0.1525, 0.2965, 0.1344]], "relaxed_in": "r²SCAN", "starting_structure": "a calculated one from the Alexandria database"}, "ground_state": {"method": "r²SCAN", "program": "dft", "energy_above_hull_meV_per_atom": 23, "magnetic_order": "none"}, "notes_on_the_results": {"notes": ["Without the coupling, neither edge is a threefold level that lies clear of the other bands, so no split-off energy is given.", "Spins at the valence edge: the band's two branches lie 35 meV apart. The edge lies 0.139 Å⁻¹ from the zone-boundary point k = (0.5, 0.5, 0), where time reversal makes them meet, and 8.1 meV higher than the band there. Near that point they part by 2αk, with a linear coefficient α of 0.13 eV Å roughly across [1 −1 0] and 0.06 along it. The spins mix Rashba's pattern with Dresselhaus's. Their component along any one axis makes up at most 47% of their squared length, with each direction of k weighted by its splitting squared. Rashba's pattern makes up 44% of the spins' squared length, with the same weights.", "Spins at the conduction edge: the band's two branches lie within 1 meV of each other. Near Γ they have no splitting that is linear in k, or one with a coefficient under 0.05 eV Å. The fit gives about 0.012, which is too small to be resolved here.", "The remaining notes are on the crystal's structure and ground state.", "The crystal lies 23 meV per atom above another structure of this formula, a measured one (COD 4128030) in space group P-42_1m."]}, "run_times": {"this_property": ["r²SCAN+SOC single point with band energies (7 atoms, 5×5×5 k-mesh, with a search for the band edges over many further k-points): 16 s on 16 vCPUs (Intel Xeon)."]}}